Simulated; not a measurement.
{"formula": "Fe2CrAl", "space_group": "P4/mmm", "property": "magnetic moments under pressure", "method": {"name": "r²SCAN, from cells of slightly less and more volume with the shape and atoms relaxed, at 0 K", "program": "dft", "known_error": "In our tests of r²SCAN on three strongly magnetic metals, the net moment's fall with pressure was within 12% of the measured one in two of them, but three times too small in YFe₂, and in 29 crystals whose d ln m/d ln V was 1 or more, another meta-GGA found no magnetic order in half, and typically differed by a factor of two in the rest."}, "notes": ["The remaining notes are on the crystal's structure and ground state.", "r²SCAN puts the magnetic metals Cr, Fe and Co too low in energy beside many of their compounds, so one that has been made can seem unstable, most of all where that element is among its competing phases.", "r²SCAN can give a metal moments that are too large, or that the real one lacks, and can choose the wrong order."], "caution": "Some of these results are doubtful; see the notes after them.", "structure": {"cell": {"a": 2.891, "c": 5.744}, "sites": [["Fe", "2g", 0, 0, 0.234], ["Cr", "1c", 0.5, 0.5, 0], ["Al", "1d", 0.5, 0.5, 0.5]], "relaxed_in": "r²SCAN", "starting_structure": "a calculated one from the Materials Project"}, "values": {"log_moment_slope_with_log_volume": 1.97, "hydrostatic_bulk_modulus_GPa": 137}, "ground_state": {"method": "r²SCAN", "program": "dft", "energy_above_hull_meV_per_atom": 221, "magnetic_order": "antiferromagnetic", "kind_of_order_is_decided_in_this_method": false}, "notes_on_the_results": {"notes": ["With 2% less and more volume (steps of 0.02 in ln V), and the shape and atoms relaxed, in the same magnetic order, the pressure changes by +2.78 and −2.72 GPa, which is a bulk modulus of 137 GPa. Each 1% of volume changes a by 0.51% and c by −0.01%.", "The integral of the spin density's size, which is 1.39 μB per atom, changes by −4.17% when squeezed and by +3.69% when stretched, so d ln m/d ln V is 1.97.", "Its elastic constants didn't settle whether the structure is mechanically stable, and these results are for it with its symmetry kept.", "The remaining notes are on the crystal's structure and ground state.", "Another structure of this formula, one from the Materials Project in space group Fm-3m, lies 43 meV per atom below the crystal.", "The magnetic order is undecided, since the lowest states are too close to rank with confidence."]}, "run_times": {"this_property": ["r²SCAN relaxation in a fixed cell, 7 runs (8 atoms, 864 k-points, spin-polarised): from 11 s (1 step) to 26 s (3 steps) on 16 vCPUs (Intel Xeon), summing to 2.3 min."]}}